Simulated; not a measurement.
{"formula": "C6H7K2NO9S", "space_group": "P-1", "property": "band gap", "method": {"name": "HSE06, without phonons or spin–orbit coupling, but for the values that name the coupling", "program": "dft", "known_error": "In our tests on 150 semiconductors to which it gave 1 to 4 eV, HSE06 missed the measured gap by 0.3 eV on average, and was up to about 1 eV too narrow in ionic ones."}, "notes": ["Coordinates of k are in the reciprocal axes of the conventional cell."], "values": {"band_gap_eV": 2.74, "gap_type": "direct", "valence_top_at": "zone-boundary point k = (0.5, −0.5, 0.5)", "conduction_bottom_at": "zone-boundary point k = (0.5, −0.5, 0.5)", "least_direct_gap_eV": 2.74, "band_gap_with_spin_orbit_eV": 2.74}, "structure": {"cell": {"a": 6.906, "b": 7.328, "c": 12.307, "alpha": 105.8, "beta": 92.28, "gamma": 97.17}, "sites": [["K", "2i", 0.0765, 0.3024, 0.3629], ["K", "2i", 0.3074, 0.8145, 0.3608], ["C", "2i", 0.2332, 0.6599, 0.0278], ["C", "2i", 0.249, 0.7437, 0.9411], ["C", "2i", 0.2455, 0.4634, 0.0071], ["C", "2i", 0.2772, 0.6368, 0.8285], ["C", "2i", 0.2796, 0.3525, 0.8989], ["C", "2i", 0.2978, 0.4392, 0.8139], ["O", "2i", 0.0494, 0.3416, 0.5945], ["O", "2i", 0.0832, 0.0644, 0.6606], ["O", "2i", 0.2084, 0.4747, 0.1933], ["O", "2i", 0.2158, 0.198, 0.0719], ["O", "2i", 0.2842, 0.7119, 0.7464], ["O", "2i", 0.299, 0.1427, 0.5211], ["O", "2i", 0.3514, 0.3374, 0.7093], ["O", "2i", 0.3423, 0.6138, 0.5198], ["O", "2i", 0.3614, 0.0801, 0.2507], ["N", "2i", 0.2232, 0.3756, 0.0946], ["H", "2i", 0.2081, 0.7433, 0.1118], ["H", "2i", 0.2357, 0.894, 0.9556], ["H", "2i", 0.2948, 0.2026, 0.8834], ["H", "2i", 0.3227, 0.6257, 0.5999], ["H", "2i", 0.302, 0.1082, 0.1849], ["H", "2i", 0.4817, 0.6507, 0.519], ["H", "2i", 0.5022, 0.861, 0.7465], ["S", "2i", 0.1794, 0.2105, 0.6144]], "relaxed_in": "r²SCAN+rVV10", "starting_structure": "a measured one from the Crystallography Open Database"}, "ground_state": {"method": "r²SCAN+rVV10", "program": "dft", "energy_above_hull_meV_per_atom": 279, "band_gap_eV": 2.08, "magnetic_order": "none"}, "notes_on_the_results": {"notes": ["Spin–orbit coupling doesn't change the gap in r²SCAN on this structure, and so is taken not to change HSE06's."]}, "run_times": {"this_property": ["HSE06 single point with band energies (52 atoms, 18 k-points, bands at 6 k-points): 53 s on 32 vCPUs (AMD EPYC).", "r²SCAN single point, 2 runs (52 atoms): 12 s (18 k-points) and 22 s (72 k-points) on 16 vCPUs (AMD EPYC).", "r²SCAN single point with band energies, 2 runs (52 atoms, 18 k-points): 11 s (bands at 7 k-points) and 37 s (bands at 89 k-points) on 16 vCPUs (AMD EPYC).", "r²SCAN+SOC single point with band energies (52 atoms, 18 k-points, with a search for the band edges over many further k-points): 53 s on 16 vCPUs (AMD EPYC).", "Together these used 64 vCPU-minutes.", "Of these, the runs added for a study of the band edges with spin–orbit coupling (methods run: r²SCAN, r²SCAN+SOC) used 36 vCPU-minutes.", "A calculation may also rest on runs that weren't added for it."]}}